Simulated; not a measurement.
{"formula": "Ba4SrIr", "space_group": "C2/m", "property": "electric field gradients and quadrupole couplings", "method": {"name": "r²SCAN", "program": "our DFT code", "known_error": "In our tests on 74 crystals, none a known magnet or with a U, 83 quadrupole couplings lay typically 10% from the measured ones, but small ones can be far off, and in four salts with nearly degenerate d orbitals Fe's Mössbauer splittings were mostly 1.6 to 3 times too large."}, "notes": ["The gradients are for atoms at rest. Vzz is the tensor's principal value of largest size. A coupling is the size of eQVzz/h, for the isotope's tabulated quadrupole moment Q (Stone, IAEA, INDC(NDS)-0833, 2021). A site's number counts its element's sites in the structure's order. The gradients are calculated with harder PAW data than usual, which can change the gradients at elements other than Ir by about a tenth.", "Spin–orbit coupling is left out, which can move the gradients at and beside Ir. In our tests it moved some heavy elements' by next to nothing, and Bi's in Bi₂Se₃ by over half.", "The gradient at Ir is less sure than the known error says. In our repeats of gradients over 0.3 × 10²¹ V/m² that passed our other checks, our DFT code's and VASP's sizes differed by over a quarter at 17 of 48 sites of Ni and 12 of 44 of Ir, against 4% of all others.", "The gradients are those of the magnetic state, whose order, uneven filling of the orbitals or slight distortion can give a site a gradient or an asymmetry that the structure's symmetry forbids. Where it makes a site's atoms differ, the largest is given. An NQR line leaves out the hyperfine field of that order, which would split it.", "The remaining notes are on the crystal's structure and ground state.", "r²SCAN can give a metal moments that are too large, or that the real one lacks, and can choose the wrong order."], "caution": "Some of these results are doubtful; see the notes after them.", "structure": {"cell": {"a": 20.747, "b": 8.613, "c": 7.267, "beta": 105.47}, "sites": [["Ba", "4g", 0, 0.2291, 0], ["Ba", "4i", 0.1812, 0, 0.2304], ["Ba", "8j", 0.1035, 0.2435, 0.6053], ["Sr", "4i", 0.3025, 0, 0.8247], ["Ir", "4i", 0.0309, 0, 0.3603]], "relaxed_in": "r²SCAN", "starting_structure": "a calculated one from the Alexandria database"}, "values": {"sites": {"Ba1": {"Vzz_1e21_V_per_m2": 8.73, "asymmetry": 0.15, "isotope": "137Ba", "quadrupole_coupling_size_MHz": 49.8, "highest_NQR_line_MHz": 25.0}, "Ba2": {"Vzz_1e21_V_per_m2": -4.82, "asymmetry": 0.59, "isotope": "137Ba", "quadrupole_coupling_size_MHz": 27.5, "highest_NQR_line_MHz": 14.5}, "Ba3": {"Vzz_1e21_V_per_m2": 5.05, "asymmetry": 0.95, "isotope": "137Ba", "quadrupole_coupling_size_MHz": 28.8, "highest_NQR_line_MHz": 16.4}, "Sr": {"Vzz_1e21_V_per_m2": -1.89, "asymmetry": 0.07, "isotope": "87Sr", "quadrupole_coupling_size_MHz": 13.9, "highest_NQR_line_MHz": 2.32}}}, "ground_state": {"method": "r²SCAN", "program": "our DFT code", "energy_above_hull_meV_per_atom": 77, "magnetic_order": "ferromagnetic", "kind_of_order_is_decided_in_this_method": false}, "notes_on_the_results": {"notes": ["By Löwdin's projections, Ir's d orbitals hold 8.24 electrons, and dxy + dx²−y² − (dxz + dyz)/2 − dz² is +0.09, with z along the axis of Vzz. These counts move charge from anions to cations, so they compare only between sites with like neighbours, and to about 0.03 electron. A positive imbalance makes Vzz more positive, but uneven p orbitals, which aren't counted, often outweigh it.", "At Ba1, Ba2, Ba3 and Sr, a coarser mesh of k-points may change the gradient by up to a quarter, or by 0.04 × 10²¹ V/m² where it is small.", "Where the asymmetry is near 1, Vzz's sign and axis say little.", "The remaining notes are on the crystal's structure and ground state.", "The magnetic order is undecided, since a rougher run with opposed spins, which are slight within the atomic spheres, ended near or below parallel spins and wasn't followed up."]}, "run_times": {"this_property": ["Our DFT code, r²SCAN single point with electric field gradients, with its SCF unconverged, 4 runs (12 atoms, spin-polarised, 800 eV cutoff): from 16 min (147 k-points) to 96 min (336 k-points) on 16 vCPUs (Intel Xeon), summing to 3.2 h.", "Our DFT code, r²SCAN single point with electric field gradients, 2 runs (12 atoms, spin-polarised, 800 eV cutoff): 36 min (147 k-points) and 61 min (336 k-points) on 32 vCPUs (Intel Xeon).", "Our DFT code, r²SCAN single point (12 atoms, 147 k-points, spin-polarised): 21 min on 16 vCPUs (Intel Xeon).", "Together these used 108 vCPU-hours."]}}